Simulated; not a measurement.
{"material": "amorphous Si₇₂P₂₈ oxide", "nominal_atomic_percent": {"O": 68.15, "P": 8.92, "Si": 22.93}, "how_its_cells_were_made": "The learned potential PET-MAD-S 1.6 cooled 6 melts of about 100 atoms (starting temperature 4200 to 4500 K) at 92 to 99 K/ps, with its pressure corrected to DFT's, to 45% of their starting temperature, and then to 300 K in a few ps. VASP, in r²SCAN+rVV10 without spin, then relaxed each glass's atoms and volume at 0 K. Springs kept the hot anions from pairing. So fast a quench leaves more disorder than a real glass has, and the composition may really crystallise or unmix.", "cell": "Number 5 of 6. One cell's values scatter about the glass's.", "atoms_in_the_cell": {"O": 66, "P": 8, "Si": 23}, "structure": {"method": "A learned potential's quench, last relaxed in r²SCAN+rVV10 by our DFT code.", "cubic_cell_side_angstrom": 11.281, "positions_angstrom": {"O": [[11.06, 1.25, 4.71], [2.65, 9.87, 10.63], [10.53, 8.78, 3.98], [5.15, 5.78, 9.85], [0.69, 7.61, 10.88], [10.38, 4.22, 7.59], [10.2, 4.63, 10.17], [6.61, 2.86, 4.8], [3.53, 8.37, 2.11], [3.83, 10.31, 3.86], [4.61, 4.33, 0.61], [6.53, 8.06, 4.21], [7.75, 4.22, 7.57], [6.34, 5.64, 2.15], [0.77, 5.9, 8.87], [1.01, 9.88, 8.74], [10.16, 11.04, 2.8], [3.59, 5.83, 2.43], [9.79, 1.49, 9.6], [4.23, 3.39, 5.39], [3.63, 10.9, 1.29], [1.81, 11.0, 6.53], [8.73, 8.12, 5.69], [5.24, 4.84, 7.28], [4.98, 3.61, 3.01], [6.81, 7.51, 10.77], [6.36, 10.65, 4.54], [2.72, 5.86, 10.67], [8.2, 9.45, 2.82], [10.89, 0.52, 7.66], [10.7, 1.64, 0.76], [2.52, 7.94, 9.05], [8.61, 10.87, 8.32], [1.38, 3.23, 0.66], [10.26, 8.56, 1.41], [5.95, 0.62, 10.63], [2.91, 6.23, 6.64], [2.94, 1.47, 8.16], [3.62, 3.56, 9.62], [1.53, 0.89, 1.86], [8.54, 3.05, 0.06], [8.45, 6.43, 3.57], [6.9, 6.59, 8.37], [8.86, 5.49, 1.1], [9.06, 3.59, 5.38], [6.46, 1.28, 1.87], [8.66, 1.45, 3.84], [8.3, 0.52, 0.33], [4.45, 5.84, 5.04], [5.76, 9.67, 2.18], [1.24, 7.18, 2.09], [4.42, 0.19, 6.27], [4.74, 1.41, 4.03], [1.17, 9.73, 1.27], [10.97, 9.32, 6.57], [8.92, 1.93, 7.36], [1.52, 0.81, 10.87], [2.77, 3.9, 7.17], [1.04, 3.25, 9.02], [7.51, 5.1, 10.21], [7.15, 6.03, 5.81], [3.47, 10.14, 8.31], [2.52, 7.29, 4.36], [8.12, 3.87, 2.93], [4.23, 8.34, 5.92], [9.29, 10.73, 5.14]], "P": [[6.77, 0.82, 0.53], [5.13, 2.84, 4.32], [9.92, 0.54, 4.15], [9.45, 0.77, 8.24], [3.59, 7.08, 5.51], [1.01, 1.82, 0.74], [2.43, 9.47, 9.22], [6.6, 6.36, 9.89]], "Si": [[0.49, 10.51, 7.3], [2.58, 3.03, 8.49], [11.26, 4.48, 8.93], [9.07, 3.52, 6.99], [1.66, 6.77, 9.89], [4.15, 9.83, 2.34], [3.19, 0.15, 7.29], [9.88, 9.2, 5.4], [9.37, 1.69, 11.15], [3.98, 4.85, 10.5], [7.71, 7.16, 4.83], [8.83, 4.62, 11.02], [9.8, 9.43, 2.68], [8.16, 2.94, 4.22], [4.88, 4.94, 2.07], [2.11, 10.94, 0.7], [2.71, 7.14, 2.74], [6.73, 9.48, 3.45], [3.88, 4.8, 6.36], [0.55, 8.26, 1.08], [4.84, 11.19, 4.74], [7.93, 5.41, 2.43], [6.72, 5.42, 7.23]]}}, "density": {"method": "The volume that VASP's r²SCAN+rVV10 gave after the learned potential's quench.", "known_error": "It was 4% from the measured density (root mean square) in 45 oxide glasses and dense films.", "g_per_cm3": 2.26}, "thermal_conductivity": {"method": "Calculated by the harmonic theory of Allen and Feldman, in r²SCAN+rVV10 without spin, by our plane-wave PAW DFT code. That relaxed the cell's atoms again at its volume, to 0.003 eV/Å, and found its force constants by perturbation theory, at 500 eV and Γ. They were interpolated to 4×4×4 wavevectors, with the long-ranged forces of the Born charges. A mode's diffusivity sums its couplings to the others by the heat flux, and we gave that sum's delta function a Gaussian's standard deviation of 1.6 meV, which is four spacings of the lower half of the modes. The modes have Bose–Einstein statistics, and the structure is frozen at every temperature. Anharmonicity, the long free paths of sound waves, any electrons' heat and a film's interfaces are left out.", "known_error": "It usually reads low, and it failed its check on films. For about 55 bulk oxide glasses at room temperature, it gave a median 0.8 of the measured value, and 0.65 to 1.1 for eight in ten. About a quarter of those were measured as diffusivities, which we multiplied by our own heat capacities. For 19 oxide and nitride films the median was 0.8 too, but that range was 0.5 to 1.6, and it predicted the changes between one laboratory's films no better than assuming none. In–Zn and In–Ga–Zn oxides read 0.45 to 0.75, and no oxide of Hf or Zr could be checked. Other temperatures are nearly unchecked, and the cold values can be much lower still, as Si₃N₄'s was at 100 K.", "at_300_k_w_per_m_k": 0.723, "along_x_y_and_z_at_300_k_w_per_m_k": [0.689, 0.756, 0.723], "by_temperature_w_per_m_k": {"100 K": 0.348, "150 K": 0.489, "200 K": 0.591, "250 K": 0.666, "300 K": 0.723, "400 K": 0.802, "500 K": 0.853, "600 K": 0.886}}, "dielectric_response": {"method": "Perturbation theory in r²SCAN+rVV10 by our DFT code, on a shifted 2×2×2 mesh, with the ions' part from the harmonic modes at Γ. One soft mode can dominate that part in a cell.", "known_error": "These weren't themselves checked against measurements. In 356 oxide cells both constants were a median 2% above those of a method in VASP, whose static constant erred by about 25% against measured oxides. That one was 1.6 to 1.8 times too high for five of nine films with much La or Zr, and only 0.4 to 0.6 of the four highest measured constants, those of Nb₂O₅, SrTa₂O₆, LaLuO₃ and a bismuth borate.", "electronic_dielectric_constant": 2.16, "static_dielectric_constant": 3.95, "mean_born_charges_e": {"O": -1.53, "P": 3.18, "Si": 3.28}}, "run_times": ["r²SCAN+rVV10 relaxation, perturbation theory with a field and Allen–Feldman sums in our DFT code (97 atoms): 372 s on 16 vCPUs (AMD EPYC)."]}